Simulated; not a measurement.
{"material": "amorphous SiO₂/largely crystalline HfO₂ with an oxide layer of 50% Ca and 50% Ce, at 10.9×10¹⁴ cations/cm²", "family": "thinner and thicker dipole layers between amorphous silica and largely crystalline hafnia", "design": {"dopant": "Ca", "codopant": "Ce", "share": 50, "cations": 12}, "added_cations_1e14_per_cm2": {"Ca": 5.44, "Ce": 5.44}, "method": "Learned potentials made this structure. NEP89 quenched the two films, and PET-MAD relaxed them, and then, with every mass set to 25 u, melted the middle of the stack at 5000 K, held it at 3200 K for 4.5 ps, cooled it to 1400 K in 9 ps and then to 100 K, and relaxed it. r²SCAN at 500 eV (PAW, Γ point, dipole correction) then relaxed it for up to 12 steps, towards 0.12 eV/Å. Atoms tagged 0 stayed where the potentials put them, and those tagged 2 moved as one body. The undoped stacks' and crystalline oxides' values were calculated beforehand in the DFT code, with the same PAW files. A threshold shift is the vacuum step of a blank, which is the same stack with a layer of HfO₂, less this stack's. The blank's layer has as many cations as this one. What HSE06 adds to the blank is taken from a blank with eight. No cell was tested for whether bonds still join the silica to the hafnia.", "check_against_measurements": "At this dose the method failed its check. With La, Al and Y, mean shifts from the blank were 0.37 V off, where predicting no shift gives 0.29, though the three came out in the measured order. From the stack with no layer, which wasn't the check's zero, they were 0.20 V off. The measured values were interpolated or scaled from other doses, and the other elements and quantities are unchecked at this one. No measured shift was compared for Ca. No measured shift was compared for Ce.", "limits": "There is no silicon channel, gate metal or fixed charge, and the layer was put at the interface by hand. The potentials have no explicit long-range electrostatics. PET-MAD's energies favour large dipoles more than r²SCAN's do, so it probably exaggerates differences between layers. The slab's free faces can set its gap. The melt's height is fixed by an assumed volume for each oxide, which the added thickness mostly repeats.", "note": "This is one small glass. Its step scatters from glass to glass by 0.6 to 1.2 V, depending on the layer, so only the mean of many is a prediction. A state's shares are as the DFT code divides it among the atoms, and another division would give other shares.", "zero_of_the_shifts": "The blank only adds HfO₂ to HfO₂, which should shift nothing, yet its vacuum step lies 0.41 ± 0.05 V from that of the stack with no layer, for an unknown cause. So the zero of these shifts is unsure by about that much, and those from the blank were mostly more negative than the measured ones.", "threshold_shift_of_all_cells_V": {"mean": -0.842, "standard_error": 0.06, "cells": 122, "mean_from_the_stack_with_no_layer": -0.416}, "r2SCAN": {"vacuum_step_hafnia_less_silica_eV": -0.63, "slab_gap_eV": 1.247, "highest_filled_state_shares": {"O": 0.93, "Si": 0.01, "Hf": 0.01, "Ca": 0.04, "Ce": 0.01}, "lowest_empty_state_shares": {"O": 0.03, "Si": 0.0, "Hf": 0.0, "Ca": 0.0, "Ce": 0.97}, "threshold_shift_V": -1.175, "largest_force_left_eV_per_angstrom": 0.528, "dopants": {"Ca": {"effective_coordination_number": 5.39, "oxygen_bond_angstrom": 2.377, "share_of_its_oxygens_on_Si": 0.55, "share_of_its_oxygens_on_Hf": 0.41}, "Ce": {"effective_coordination_number": 4.54, "oxygen_bond_angstrom": 2.191, "share_of_its_oxygens_on_Si": 0.35, "share_of_its_oxygens_on_Hf": 0.5}}, "Si_O_Si_bridges": 39, "oxygens_on_one_Si": 18, "O_O_bonds": 0}, "structure_from_the_learned_potentials": {"cell_angstrom": [10.5, 10.5, 30.0], "elements": "O O Si O O O O Si O O O Si O O O Si O Si Si O O O O O O O Si O Si Si O O O Si O O Si O Si O Si O O O O Si O O Si O Si O O O O Si O O Si O O Si Si O O Si Si O Si Si O O O O Hf O O O O O O O O O Hf Hf O Hf Hf O O Hf O Hf O O O Hf O Hf Hf O O O O O O Hf Hf O O O Hf Hf O O Hf O Hf O O Hf O O O Hf O O O O Hf Hf O Hf O O O Hf O O O O Hf Hf O O O Ca O Ce Ce O O O Ca O Ca O Ce Ce O O O Ca Ca O O Ca Ce O O O Ce O", "tags": "100010011000011001001011001001101010111110011001111100111000010011110011221211122212221211122112112121212221221112121211222212211112221121112121111111111111111111111111111111", "positions_angstrom": [[4.393, 3.402, 12.957], [10.329, 9.98, 5.381], [3.38, 1.358, 6.084], [6.757, 5.049, 8.278], [0.909, 9.302, 9.741], [6.169, 8.656, 5.58], [4.841, 9.188, 7.763], [3.854, 0.282, 14.546], [10.229, 1.535, 10.625], [3.032, 5.545, 5.156], [8.821, 7.913, 5.457], [7.364, 7.682, 6.124], [7.902, 3.769, 6.309], [9.804, 9.108, 11.98], [3.941, 2.047, 10.507], [0.332, 0.782, 6.199], [10.494, 8.426, 7.489], [4.632, 1.992, 8.943], [10.331, 9.633, 8.578], [9.469, 2.91, 8.305], [8.354, 7.577, 10.406], [4.723, 3.605, 8.905], [3.477, 8.681, 9.922], [9.147, 2.48, 15.51], [10.488, 4.592, 6.601], [1.016, 7.548, 5.19], [8.519, 8.163, 11.958], [3.54, 8.05, 5.818], [9.413, 3.357, 6.744], [4.783, 8.229, 9.113], [8.574, 6.888, 12.984], [0.295, 0.471, 7.803], [10.076, 5.419, 14.716], [10.304, 8.426, 5.859], [0.334, 0.253, 15.41], [1.853, 0.997, 5.763], [2.019, 8.472, 10.663], [4.99, 9.957, 13.642], [0.592, 4.464, 13.884], [6.186, 8.723, 9.776], [9.295, 6.867, 14.491], [9.912, 2.078, 5.877], [6.963, 6.157, 5.82], [4.806, 6.54, 9.059], [2.747, 4.24, 10.958], [3.625, 4.202, 5.922], [1.872, 6.428, 7.321], [2.124, 8.978, 12.193], [7.675, 8.434, 9.215], [5.711, 7.5, 13.642], [5.439, 5.015, 9.28], [8.136, 6.649, 15.625], [3.558, 1.579, 7.691], [3.666, 2.724, 5.232], [1.711, 3.843, 14.896], [4.173, 3.484, 11.38], [6.051, 1.326, 8.92], [4.324, 0.111, 5.617], [2.386, 6.914, 5.837], [5.187, 4.408, 6.289], [7.48, 7.823, 7.724], [6.377, 8.992, 13.72], [4.714, 9.126, 6.162], [2.556, 3.998, 7.145], [1.735, 6.853, 10.593], [2.308, 5.71, 11.602], [8.871, 2.588, 13.906], [10.272, 3.228, 13.224], [6.7, 4.818, 6.666], [1.29, 4.928, 7.557], [0.918, 4.606, 9.069], [8.73, 9.751, 9.017], [6.409, 5.803, 24.78], [1.159, 8.557, 23.019], [3.608, 3.132, 15.071], [1.151, 5.829, 22.828], [4.464, 4.764, 18.99], [2.856, 1.379, 13.937], [4.691, 1.262, 15.589], [4.663, 8.558, 23.008], [4.662, 0.583, 22.823], [6.409, 0.552, 24.775], [2.976, 9.576, 15.182], [2.907, 5.804, 24.774], [9.912, 9.676, 23.317], [8.157, 1.84, 24.412], [2.986, 4.631, 21.161], [8.158, 7.088, 24.41], [1.168, 0.702, 20.627], [3.175, 2.912, 17.167], [2.799, 7.21, 20.792], [4.659, 1.841, 24.406], [4.658, 3.307, 23.017], [4.617, 6.088, 20.671], [3.634, 6.24, 12.329], [9.909, 8.241, 24.844], [2.955, 9.875, 21.158], [8.335, 0.899, 20.702], [6.407, 8.244, 24.832], [3.068, 8.635, 19.335], [4.659, 7.093, 24.401], [1.152, 2.104, 19.016], [6.407, 2.994, 24.841], [6.206, 7.266, 21.172], [1.155, 3.304, 23.017], [9.906, 5.799, 24.78], [8.165, 8.553, 23.019], [5.293, 1.188, 17.545], [9.904, 4.423, 23.31], [9.906, 2.992, 24.837], [5.17, 7.525, 16.312], [9.94, 4.779, 21.12], [6.438, 3.796, 19.165], [2.905, 4.425, 23.31], [7.983, 2.77, 19.962], [2.912, 8.243, 24.831], [9.757, 9.027, 19.113], [9.912, 0.551, 24.789], [10.073, 3.38, 19.587], [10.288, 7.255, 20.091], [2.906, 2.993, 24.837], [2.912, 9.676, 23.306], [8.164, 0.578, 22.832], [4.66, 5.828, 22.824], [9.02, 0.407, 18.915], [1.157, 1.84, 24.409], [2.913, 0.552, 24.774], [4.98, 2.221, 19.435], [2.547, 6.82, 15.336], [6.244, 4.662, 21.075], [2.925, 3.315, 19.339], [6.409, 4.425, 23.311], [8.155, 3.3, 23.017], [1.156, 7.09, 24.408], [1.342, 4.655, 19.208], [6.494, 2.781, 17.382], [8.156, 5.828, 22.828], [1.175, 5.968, 20.725], [9.868, 9.89, 21.163], [7.335, 5.471, 18.572], [1.154, 0.582, 22.828], [10.113, 1.931, 21.085], [6.415, 9.676, 23.306], [4.547, 0.675, 20.712], [6.451, 0.056, 21.039], [4.701, 4.733, 15.367], [8.897, 1.041, 13.384], [0.68, 2.433, 16.634], [1.238, 9.746, 19.123], [0.282, 10.325, 13.435], [0.988, 2.58, 9.686], [9.398, 8.8, 17.172], [4.648, 7.38, 19.0], [1.162, 5.372, 12.678], [1.087, 8.635, 16.297], [10.303, 8.118, 14.528], [8.559, 0.37, 16.207], [4.189, 10.337, 18.854], [3.537, 7.787, 13.878], [3.825, 6.183, 17.08], [7.63, 3.593, 13.715], [6.623, 10.311, 17.403], [5.457, 4.577, 10.902], [8.122, 4.33, 16.323], [6.024, 5.125, 13.385], [7.875, 8.215, 19.23], [2.867, 1.914, 20.84], [8.114, 1.558, 9.607], [7.126, 8.092, 17.091], [7.24, 9.106, 12.34], [7.255, 9.296, 15.019], [2.255, 7.53, 17.904], [7.961, 6.503, 20.57], [9.651, 3.672, 17.758]]}, "structure_after_r2SCAN": {"cell_angstrom": [10.5, 10.5, 30.0], "elements": "O O Si O O O O Si O O O Si O O O Si O Si Si O O O O O O O Si O Si Si O O O Si O O Si O Si O Si O O O O Si O O Si O Si O O O O Si O O Si O O Si Si O O Si Si O Si Si O O O O Hf O O O O O O O O O Hf Hf O Hf Hf O O Hf O Hf O O O Hf O Hf Hf O O O O O O Hf Hf O O O Hf Hf O O Hf O Hf O O Hf O O O Hf O O O O Hf Hf O Hf O O O Hf O O O O Hf Hf O O O Ca O Ce Ce O O O Ca O Ca O Ce Ce O O O Ca Ca O O Ca Ce O O O Ce O", "tags": "100010011000011001001011001001101010111110011001111100111000010011110011221211122212221211122112112121212221221112121211222212211112221121112121111111111111111111111111111111", "positions_angstrom": [[4.235, 3.459, 12.851], [10.329, 9.98, 5.381], [3.38, 1.358, 6.084], [6.757, 5.049, 8.278], [0.938, 9.358, 9.702], [6.169, 8.656, 5.58], [4.841, 9.188, 7.763], [3.583, 0.466, 14.104], [10.328, 1.35, 10.773], [3.032, 5.545, 5.156], [8.821, 7.913, 5.457], [7.364, 7.682, 6.124], [7.902, 3.769, 6.309], [9.672, 9.291, 11.839], [3.766, 2.105, 10.47], [0.332, 0.782, 6.199], [10.494, 8.426, 7.489], [4.586, 1.979, 8.991], [10.331, 9.633, 8.578], [9.469, 2.91, 8.305], [8.346, 7.566, 10.356], [4.723, 3.605, 8.905], [3.519, 8.738, 9.951], [8.806, 2.485, 15.062], [10.488, 4.592, 6.601], [1.016, 7.548, 5.19], [8.423, 8.288, 11.846], [3.54, 8.05, 5.818], [9.413, 3.357, 6.744], [4.788, 8.244, 9.106], [8.336, 7.03, 12.852], [0.295, 0.471, 7.803], [9.803, 5.533, 14.559], [10.304, 8.426, 5.859], [0.115, 0.468, 15.028], [1.853, 0.997, 5.763], [2.027, 8.54, 10.607], [4.779, 10.181, 13.254], [0.294, 4.623, 13.655], [6.197, 8.726, 9.752], [9.037, 6.997, 14.359], [9.912, 2.078, 5.877], [6.963, 6.157, 5.82], [4.798, 6.563, 9.014], [2.622, 4.325, 10.895], [3.625, 4.202, 5.922], [1.872, 6.428, 7.321], [2.02, 9.087, 12.124], [7.675, 8.431, 9.18], [5.569, 7.754, 13.274], [5.421, 5.031, 9.246], [7.816, 6.796, 15.425], [3.558, 1.579, 7.691], [3.666, 2.724, 5.232], [1.403, 3.92, 14.624], [4.03, 3.553, 11.269], [5.971, 1.27, 9.194], [4.324, 0.111, 5.617], [2.386, 6.914, 5.837], [5.187, 4.408, 6.289], [7.48, 7.823, 7.724], [6.182, 9.254, 13.378], [4.714, 9.126, 6.162], [2.556, 3.998, 7.145], [1.73, 6.94, 10.491], [2.19, 5.787, 11.532], [8.49, 2.837, 13.513], [9.946, 3.454, 12.91], [6.7, 4.818, 6.666], [1.29, 4.928, 7.557], [0.876, 4.639, 9.062], [8.736, 9.733, 9.031], [5.999, 5.983, 24.402], [0.749, 8.737, 22.642], [3.335, 3.311, 14.757], [0.741, 6.01, 22.45], [4.062, 4.921, 18.63], [2.481, 1.43, 13.428], [4.373, 1.488, 15.132], [4.253, 8.739, 22.63], [4.252, 0.764, 22.445], [5.999, 0.733, 24.398], [2.767, 9.811, 14.897], [2.497, 5.985, 24.396], [9.502, 9.857, 22.939], [7.747, 2.02, 24.035], [2.574, 4.791, 20.78], [7.748, 7.269, 24.032], [0.769, 0.877, 20.278], [2.911, 2.88, 16.861], [2.41, 7.372, 20.459], [4.249, 2.022, 24.028], [4.248, 3.488, 22.639], [4.225, 6.26, 20.32], [3.479, 6.265, 12.355], [9.499, 8.422, 24.467], [2.54, 10.041, 20.794], [7.914, 1.085, 20.344], [5.997, 8.424, 24.454], [2.636, 8.815, 19.018], [4.249, 7.274, 24.023], [0.796, 2.269, 18.674], [5.997, 3.174, 24.463], [5.815, 7.422, 20.776], [0.745, 3.485, 22.639], [9.496, 5.98, 24.402], [7.755, 8.734, 22.642], [4.759, 1.396, 17.177], [9.494, 4.604, 22.932], [9.496, 3.172, 24.46], [4.72, 7.675, 15.88], [9.546, 4.96, 20.72], [6.041, 3.937, 18.804], [2.495, 4.605, 22.932], [7.591, 2.954, 19.61], [2.502, 8.424, 24.453], [9.353, 9.193, 18.765], [9.502, 0.732, 24.411], [9.689, 3.534, 19.212], [9.884, 7.432, 19.75], [2.496, 3.173, 24.459], [2.502, 9.857, 22.928], [7.754, 0.758, 22.454], [4.25, 6.009, 22.446], [8.55, 0.575, 18.546], [0.747, 2.021, 24.031], [2.503, 0.733, 24.396], [4.572, 2.393, 19.106], [2.169, 6.998, 15.123], [5.826, 4.817, 20.699], [2.541, 3.462, 19.056], [5.999, 4.606, 22.933], [7.745, 3.481, 22.639], [0.746, 7.271, 24.031], [0.958, 4.82, 18.812], [6.111, 2.872, 17.038], [7.746, 6.008, 22.45], [0.778, 6.14, 20.337], [9.452, 10.079, 20.775], [6.971, 5.58, 18.216], [0.744, 0.762, 22.45], [9.712, 2.109, 20.7], [6.005, 9.857, 22.928], [4.146, 0.836, 20.349], [6.045, 0.22, 20.662], [4.303, 4.926, 15.17], [8.322, 1.504, 12.627], [0.386, 2.525, 16.305], [0.824, 9.939, 18.753], [0.25, 10.664, 13.067], [0.689, 2.618, 9.635], [9.016, 9.058, 16.828], [4.223, 7.561, 18.622], [0.927, 5.533, 12.492], [0.767, 8.882, 16.013], [10.052, 8.219, 14.352], [8.096, 0.662, 16.156], [3.728, 10.52, 18.498], [3.415, 7.93, 13.814], [3.373, 6.347, 16.846], [7.35, 3.97, 13.573], [6.064, 10.449, 17.037], [5.334, 4.657, 10.877], [7.763, 4.423, 15.959], [5.731, 5.412, 13.171], [7.487, 8.352, 18.839], [2.47, 2.078, 20.533], [7.821, 0.954, 10.609], [6.697, 8.306, 16.729], [7.173, 9.368, 12.065], [6.992, 9.556, 14.719], [1.765, 7.664, 17.662], [7.587, 6.638, 20.191], [9.272, 3.661, 17.36]]}, "run_times": ["melt and quench of 2 cells with the learned potential PET-MAD, 64 runs (174 atoms): 2,897 to 6,172 s each on 4 vCPUs (AMD EPYC, Intel Xeon).", "r²SCAN relaxation, 128 runs (174 atoms): 492 to 6,508 s each on 16 vCPUs (AMD EPYC, Intel Xeon).", "HSE06 single point, 3 runs (174 atoms): 1,021 to 1,399 s each on 16 vCPUs (Intel Xeon)."]}